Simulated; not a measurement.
{"formula": "Ta2O5", "space_group": "C2/m", "property": "electronic permittivity and Born charges", "method": {"name": "HSE06 perturbation theory, with the ions held, on the structure from r²SCAN+rVV10", "program": "dft", "known_error": "In our tests of HSE06 on 19 crystals without moments, the electronic permittivity was typically 2% from the measured one, and at worst 35% too low."}, "notes": ["The indices and the reflectance, at normal incidence, hold well below the gap and above the vibrations, and the polarisability is by Clausius and Mossotti's relation. A single permittivity is a mean over directions, and the single index and the reflectance follow from the mean electronic permittivity. The principal indices are listed lowest first, and the birefringence is their spread.", "Tensors have x along a and y in the plane of a and b, and a Born tensor is that of the atom at its site's listed position, with a row for each direction of the field. An element's sites are numbered in the structure's order.", "The structure's stability wasn't tested in HSE06.", "The values leave out spin–orbit coupling.", "The remaining notes are on the crystal's structure and ground state.", "The gap in r²SCAN+rVV10 is typically 20 to 30% too narrow, by our tests."], "caution": "Some of these results are doubtful; see the notes after them.", "structure": {"cell": {"a": 38.951, "b": 3.83, "c": 3.868, "beta": 90.11}, "sites": [["Ta", "4i", 0.0487, 0, 0.0242], ["Ta", "4i", 0.2847, 0, 0.0279], ["Ta", "4i", 0.382, 0, 0.0299], ["O", "2a", 0, 0, 0], ["O", "4i", 0.0499, 0, 0.5059], ["O", "4i", 0.1049, 0, 0.9948], ["O", "4i", 0.2284, 0, 0.9971], ["O", "4i", 0.2834, 0, 0.51], ["O", "4i", 0.3333, 0, 0.0074], ["O", "4i", 0.3832, 0, 0.5119], ["O", "4i", 0.4383, 0, 0.0009]], "relaxed_in": "r²SCAN+rVV10", "starting_structure": "a calculated one from the Materials Project"}, "values": {"electronic_permittivity": 4.39, "refractive_index": 2.09, "principal_refractive_indices": [1.992, 2.016, 2.264], "birefringence": 0.273, "reflectance_below_the_gap": 0.125, "electronic_polarisability_Å3_per_formula_unit": 12.2, "electronic_permittivity_tensor": [[4.06, 0, 0.02], [0, 3.97, 0], [0.02, 0, 5.13]], "born_charges_e": [{"site": "Ta1", "mean": 7.48, "tensor": [[6.84, 0, 0.16], [0, 6.58, 0], [0.11, 0, 9.02]]}, {"site": "Ta2", "mean": 7.48, "tensor": [[6.84, 0, -0.15], [0, 6.58, 0], [0, 0, 9.02]]}, {"site": "Ta3", "mean": 7.48, "tensor": [[6.84, 0, 0.15], [0, 6.58, 0], [0.06, 0, 9.02]]}, {"site": "O1", "mean": -2.83, "tensor": [[-6.35, 0, -0.32], [0, -0.82, 0], [-0.26, 0, -1.31]]}, {"site": "O2", "mean": -3.15, "tensor": [[-1.23, 0, -0.11], [0, -1.24, 0], [-0.04, 0, -6.98]]}, {"site": "O3", "mean": -2.91, "tensor": [[-2.43, 0, 0.11], [0, -4.92, 0], [0.06, 0, -1.38]]}, {"site": "O4", "mean": -2.91, "tensor": [[-2.43, 0, -0.11], [0, -4.93, 0], [-0.1, 0, -1.38]]}, {"site": "O5", "mean": -3.16, "tensor": [[-1.23, 0, 0.12], [0, -1.25, 0], [0.05, 0, -6.99]]}, {"site": "O6", "mean": -2.82, "tensor": [[-6.35, 0, -0.01], [0, -0.82, 0], [-0.05, 0, -1.3]]}, {"site": "O7", "mean": -3.15, "tensor": [[-1.23, 0, -0.1], [0, -1.25, 0], [-0.04, 0, -6.98]]}, {"site": "O8", "mean": -2.91, "tensor": [[-2.44, 0, 0.11], [0, -4.92, 0], [0.07, 0, -1.38]]}]}, "measured": ["Measured on Ta2O5 (phase not stated): electronic permittivity 4.8.", "Measured on Ta2O5 (phase not stated): electronic permittivity 4.84 (from refractive index squared).", "Measured on Ta2O5 (phase not stated): refractive index 2.24 (single crystal, at 514.5 nm).", "Measured on Ta2O5 (phase not stated): refractive index 2.28 (at 400 nm)."], "ground_state": {"method": "r²SCAN+rVV10", "program": "dft", "energy_above_hull_meV_per_atom": 34, "magnetic_order": "none"}, "notes_on_the_results": {"notes": ["Those differ slightly, which adds to the error of any difference between the runs, and can by itself fail a check.", "The field's k-mesh was a little too coarse. So HSE06's response is corrected by two thirds of the change that r²SCAN shows from that mesh to a converged one, since HSE06's electronic permittivity changed by about that share in our tests. Uncorrected, the mean electronic permittivity is 4.34.", "The remaining notes are on the crystal's structure and ground state.", "The crystal's relaxation began in space group C2 with 21 atoms in the primitive cell, and ended within 0.03 Å of the higher symmetry of space group C2/m.", "The crystal's strongest bonds, judged by their lengths, formed layers before its relaxation, and now form a three-dimensional network.", "The crystal lies 34 meV per atom above another structure of this formula, one built by analogy with a form of Nb₂O₅, in space group C2/c."]}, "run_times": {"this_property": ["HSE06 single point (21 atoms, 20 k-points): 14 s on 16 vCPUs (AMD EPYC).", "HSE06 DFPT permittivity and Born charges with their ground state (21 atoms, 20 k-points): 6.4 min on 16 vCPUs (AMD EPYC).", "r²SCAN DFPT permittivity and Born charges with their ground state (21 atoms, 20 k-points): 33 s on 16 vCPUs (AMD EPYC).", "r²SCAN DFPT permittivity and Born charges with their ground state (21 atoms, 49 k-points, further k-points of its own for the field's response): 20 s on 16 vCPUs (AMD EPYC).", "Together these used 2.0 vCPU-hours."]}}